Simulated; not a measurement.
{"formula": "MnIn4SnS8", "space_group": "R3m", "property": "magnetocrystalline anisotropy and orbital moments", "method": {"name": "r²SCAN with spin–orbit coupling, in the projected form, by second variation, summed by tetrahedra", "program": "dft", "known_error": "On 20 ferromagnetic metals in our tests, given their measured structures and orders, it had the measured easy direction for 16 and the anisotropy constant within a factor of two for 10, but another order can reverse its sign. r²SCAN has no unique form for spins that can tilt. On 60 random magnets with small cells, in the DFT code but with smearing, older PAW data and coarser k-meshes, the spin–orbit part in its multicollinear form, which we trust less, differed from the projected form's by a median of 21%, and had the other sign for 6. In the projected form, second variation came within 10% of self-consistent runs for 56 of the 58 of those that had both."}, "notes": ["These values belong to the calculated collinear order, which may well not be the real one, and another order would have others.", "The anisotropy is for 0 K, and includes the dipolar energy. We haven't tested the orbital moments against measurements.", "The remaining notes are on the crystal's structure and ground state.", "Without a U, r²SCAN can turn an insulating sulfide or selenide with moments into a metal, as r²SCAN did GaV₄S₈ in our tests, though most such metals had no gap in HSE06 either.", "r²SCAN can give a metal moments that are too large, or that the real one lacks, and can choose the wrong order."], "caution": "Some of these results are doubtful; see the notes after them.", "values": {"anisotropy_constant_MJ_per_m3": -0.0082, "anisotropy_energy_meV_per_magnetic_atom": -0.017, "easy_plane_at_right_angles_to": "c", "direction_is_clear_of_the_k_point_error": false, "spin_magnetisation_T": 0.18, "orbital_moments_μB": {"spins along c": {"Mn": 0.005, "Sn": -0.004}, "spins along a": {"Mn": 0.005, "Sn": -0.003}}}, "structure": {"cell": {"a": 7.693, "c": 18.889}, "sites": [["Mn", "3a", 0, 0, 0], ["In", "3a", 0, 0, 0.3669], ["In", "9b", 0.1572, 0.8428, 0.8292], ["Sn", "3a", 0, 0, 0.5362], ["S", "3a", 0, 0, 0.2329], ["S", "3a", 0, 0, 0.7519], ["S", "9b", 0.1537, 0.8463, 0.0807], ["S", "9b", 0.1816, 0.8184, 0.5836]], "relaxed_in": "r²SCAN", "starting_structure": "a calculated one from the Alexandria database"}, "ground_state": {"method": "r²SCAN", "program": "dft", "energy_above_hull_meV_per_atom": 64, "magnetic_order": "ferromagnetic", "kind_of_order_is_decided_in_this_method": false}, "notes_on_the_results": {"notes": ["Spin–orbit coupling is added to the collinear state by second variation. In r²SCAN the spin moments within atomic spheres are Mn 4.27 μB.", "The spins come out lying in the plane at right angles to c. Along c they cost 0.017 meV per magnetic atom more, so K = −0.0082 MJ/m³, to within about 0.0229 from the k-points and how they are summed. K is too near its error, so which direction is easier isn't settled.", "In meV per magnetic atom, the energy along a less that along c is made of −0.015 from spin–orbit coupling in second variation with smearing, −0.001 from removing the smearing and +0.000 from the dipolar fields between the atoms (without a sample's shape). Half the change in each element's spin–orbit energy is Mn −0.002, In +0.011, Sn −0.025, S +0.000. That splits what two elements cause together equally between them, and would add up to the first part if second order were exact.", "Orbital moments are means over a site's atoms, projected on orthogonalised (Löwdin) atomic orbitals, in second variation, and positive where parallel to the atom's spin.", "The anisotropy field 2|K|/M would be 0.117 T, but no field, magnetic hardness or energy product is given as a value, since K's sign isn't settled.", "The dipolar part is summed over the spin density of the run without spin–orbit coupling. It leaves out each atom's field on itself, taking an atom to be all the points that lie nearest to it. With touching spheres as the atoms, it would be −0.001 meV per magnetic atom, in place of +0.000.", "In its projected form, r²SCAN sees the spin density only along the direction that is being tested, so a tilt of the spins away from that direction has no exchange field.", "The finest k-mesh has 1,000 points. The directions' energies are summed on it by tetrahedra, which have no smearing but converge more slowly with the k-mesh. The density, the spin and orbital moments and the elements' shares have a Gaussian smearing of 0.1 eV. The PAW data and the cutoff, of 528 eV, are the defaults of the DFT code.", "The remaining notes are on the crystal's structure and ground state.", "The crystal's relaxation moved far from the starting structure.", "The magnetic order is undecided, since the orders that were compared may have ended in different structures or states."]}, "run_times": {"this_property": ["r²SCAN single point (14 atoms, 5×5×5 k-mesh, spin-polarised): 74 s on 4 vCPUs (Intel Xeon).", "NumPy and SciPy, dipolar sum over the spin density: 25 s on 4 vCPUs (Intel Xeon).", "r²SCAN single point with force-theorem magnetic anisotropy, continued from the converged state (14 atoms, 5×5×5 k-mesh, 10×10×10 k-mesh for the non-self-consistent bands, spin-polarised): 8.6 min on 4 vCPUs (Intel Xeon).", "Together these used 41 vCPU-minutes."]}}